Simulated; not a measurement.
{"material": "amorphous As₄₈Ge₁₇S₃₀Te₅", "family": "selector and phase-change alloys", "design": {"base": "As", "second": "Te", "second_percent": 5, "third": "Ge", "third_percent": 17, "fourth": "S", "fourth_percent": 30}, "nominal_atomic_percent": {"As": 48.0, "Ge": 17.0, "S": 30.0, "Te": 5.0}, "method": "One cell of this glass, which learned potentials quenched from the melt and DFT then relaxed. One cell's values scatter about the glass's. The melts were cooled under a load, which was chosen to bring six trial glasses near their measured densities. So fast a quench leaves more disorder than a real glass has, and the composition may really crystallise or unmix. VASP then calculated the cells in r²SCAN+rVV10 at one k-point, without spin. A cell counts as relaxed if no force is over 0.15 eV/Å. A learned potential proposes how the ions follow a strain or a field, and directions in which it slides are pinned. That can leave one cell's modulus a fifth too high. The moduli are Voigt's averages, an upper bound. Neighbours are counted within 0.4 Å of the sum of their covalent radii but not across four-membered rings, and their means are over the atoms. The mean bond length averages each kind of bond's median. The formation energy is from the elements' crystals and molecules, whose runs had their own cutoff and k-meshes, with no correction. The electrons' responses are plain r²SCAN's. The spectrum is of independent electrons on a finer mesh, with the empty bands raised by HSE06's shift. Tauc's line is fitted where α is 100,000 to 400,000 per cm. The index is at 1550 nm, from that spectrum alone. The index leaves out the defects' absorption, below the Tauc gap or under 0.25 eV in r²SCAN. A nearly gapless cell's index can be a fifth from the others'.", "check_against_measurements": {"summary": "Against measurements on chalcogenide films and glasses, this method's mean error, and its root-mean-square error in a change, were: density 3% low and 4% (32 cases, and 1 with no value); Young's modulus 14% low and 20% (32 cases); index 7% high and 11% (18 cases); dielectric constant κ 4% high and 24% (8 cases, and 2 with no value); Tauc gap 22% low and 29% (27 cases). Over amorphous materials of all sorts, they were 1% high and 2% for 50 bond lengths, and 1% high and 13% for 53 coordination numbers. Between like materials the Tauc gap did no better than predicting no change. There were too few cases to judge dielectric constant κ. No formation energy or thermal conductivity was compared.", "properties": {"density": {"bar": "met", "least_change_taken_as_resolved": "10%"}, "Young's modulus": {"bar": "missed, with an error in a change of 20%, against a bar of 13% and 44% for predicting no change", "least_change_taken_as_resolved": "22%"}, "refractive index": {"bar": "missed, with an error in a change of 11%, against a bar of 3.5% and 22% for predicting no change", "least_change_taken_as_resolved": "13%"}, "mean bond length": {"bar": "missed, with an error in a change of 2.7% among films, against a bar of 2% and 22% for predicting no change", "least_change_taken_as_resolved": "4%"}, "mean coordination number": {"bar": "missed, with an error in a change of 13% (15% among films), against a bar of 10% and 69% for predicting no change", "least_change_taken_as_resolved": "17%"}}, "failed": {"Tauc gap, between like materials": "an error in a change of 29%, against a bar of 9% and 24% for predicting no change"}}, "atoms_in_the_cell": {"As": 48, "Ge": 17, "S": 30, "Te": 5}, "density_g_per_cm3": 3.958, "youngs_modulus_gpa": 16.964, "mean_coordination": 2.84, "mean_bond_length_angstrom": 2.412, "formation_energy_ev_per_atom": -0.016, "static_dielectric_constant": 11.357, "refractive_index": 3.149, "tauc_gap_ev": 1.034, "bulk_modulus_gpa": 14.207, "shear_modulus_gpa": 6.52, "electronic_dielectric_constant": 8.833, "hse06_gap_between_levels_at_gamma_ev": 0.931, "failures": [], "structure_from_the_learned_potential": {"cubic_cell_side_angstrom": 13.945, "positions_angstrom": {"As": [[10.33, 4.844, 12.284], [3.549, 4.597, 3.097], [2.641, 2.36, 0.665], [11.622, 10.956, 5.039], [9.722, 13.442, 3.223], [2.614, 0.468, 12.995], [5.479, 10.538, 13.063], [1.748, 6.266, 3.021], [2.66, 8.534, 2.657], [2.927, 5.868, 12.903], [3.617, 8.56, 9.63], [8.789, 5.421, 3.894], [7.343, 2.558, 5.023], [11.636, 13.848, 1.633], [4.886, 13.825, 13.785], [1.967, 5.992, 8.231], [7.579, 0.688, 8.312], [6.631, 8.655, 2.115], [6.53, 10.339, 10.812], [11.23, 7.131, 11.858], [1.215, 9.42, 0.84], [0.015, 7.452, 13.854], [11.191, 4.872, 4.078], [3.173, 12.028, 2.065], [8.912, 5.743, 0.198], [9.682, 2.241, 5.708], [5.984, 2.609, 8.797], [12.234, 6.69, 1.478], [1.376, 13.088, 0.813], [13.537, 10.476, 2.386], [10.398, 7.774, 0.185], [7.551, 9.56, 0.02], [6.106, 10.977, 2.837], [1.224, 5.508, 0.749], [7.004, 6.507, 12.862], [2.378, 8.356, 7.476], [9.773, 4.683, 6.067], [10.785, 13.215, 5.462], [8.448, 8.567, 5.225], [4.123, 6.091, 9.525], [1.378, 1.076, 2.377], [9.731, 8.62, 3.098], [3.534, 0.173, 3.269], [6.913, 4.549, 11.373], [10.489, 2.542, 3.367], [7.795, 11.734, 1.146], [8.174, 3.278, 2.788], [4.818, 1.6, 1.611]], "Ge": [[13.749, 4.505, 12.425], [5.72, 0.202, 6.739], [13.444, 0.685, 6.829], [0.259, 9.555, 9.039], [12.849, 2.638, 9.544], [13.889, 13.44, 9.964], [10.719, 9.229, 9.403], [12.281, 8.522, 3.194], [2.287, 12.581, 6.908], [7.053, 13.554, 10.455], [4.417, 6.119, 6.074], [4.508, 7.935, 1.168], [10.229, 9.594, 6.499], [13.553, 10.156, 6.355], [12.035, 1.02, 12.404], [5.964, 1.214, 11.996], [9.682, 11.055, 2.54]], "S": [[12.558, 13.097, 8.19], [3.87, 8.252, 5.816], [12.734, 0.223, 4.798], [12.478, 10.063, 10.484], [13.426, 2.371, 13.424], [13.013, 4.692, 10.173], [9.454, 8.132, 10.853], [4.22, 8.688, 12.999], [10.343, 0.561, 13.834], [2.103, 4.176, 11.777], [1.62, 8.275, 10.622], [11.062, 1.66, 10.505], [8.969, 4.631, 10.504], [4.566, 2.072, 7.101], [4.53, 1.897, 10.426], [1.711, 0.771, 6.682], [12.968, 12.952, 11.913], [9.462, 10.714, 8.297], [1.44, 11.218, 5.391], [5.703, 6.011, 7.891], [2.596, 4.898, 6.395], [12.698, 2.72, 7.318], [4.462, 12.271, 6.527], [7.155, 2.892, 12.917], [11.365, 7.996, 7.661], [5.343, 5.531, 4.149], [5.389, 12.116, 9.99], [0.789, 1.533, 10.033], [13.534, 8.177, 5.056], [6.68, 0.38, 4.708]], "Te": [[1.923, 11.782, 9.493], [7.49, 11.017, 5.124], [5.035, 5.315, 0.761], [8.662, 11.794, 11.504], [11.673, 11.249, 0.69]]}}, "structure_relaxed_by_dft": {"cubic_cell_side_angstrom": 13.921, "positions_angstrom": {"As": [[10.254, 4.681, 12.216], [3.463, 4.546, 3.001], [2.796, 2.306, 0.517], [11.657, 10.99, 4.874], [9.77, 13.49, 3.119], [2.549, 0.005, 13.464], [5.515, 10.483, 12.869], [1.724, 6.302, 3.028], [2.635, 8.576, 2.552], [2.897, 5.897, 12.888], [3.653, 8.663, 9.415], [8.536, 5.371, 3.777], [7.293, 2.56, 5.031], [11.649, 13.772, 1.482], [4.906, 13.561, 0.275], [1.868, 6.139, 8.151], [7.517, 0.805, 8.545], [6.664, 8.536, 2.073], [6.663, 10.087, 10.697], [11.185, 6.968, 11.784], [1.204, 9.391, 0.692], [0.014, 7.374, 13.753], [10.98, 4.984, 4.035], [2.946, 12.505, 3.115], [8.89, 5.577, 0.211], [9.654, 2.324, 5.701], [5.77, 2.558, 9.107], [12.216, 6.633, 1.396], [1.174, 13.3, 1.581], [13.526, 10.427, 2.266], [10.327, 7.645, 0.13], [7.561, 9.527, 13.892], [6.163, 10.844, 2.834], [1.238, 5.463, 0.769], [7.001, 6.381, 12.819], [2.396, 8.473, 7.244], [9.516, 4.778, 6.017], [10.831, 13.258, 5.349], [8.579, 8.492, 5.259], [4.05, 6.168, 9.461], [1.316, 1.719, 2.461], [9.739, 8.5, 3.048], [3.349, 0.977, 3.727], [6.765, 4.328, 11.503], [10.457, 2.591, 3.332], [7.831, 11.661, 1.154], [8.084, 3.149, 2.751], [4.833, 1.619, 1.809]], "Ge": [[13.585, 4.58, 12.336], [5.759, 0.256, 6.857], [13.446, 0.745, 6.749], [0.243, 9.611, 9.051], [12.831, 2.681, 9.461], [13.917, 13.474, 9.887], [10.797, 9.208, 9.407], [12.264, 8.458, 3.078], [2.36, 12.694, 6.813], [7.022, 13.371, 10.549], [4.378, 5.97, 6.021], [4.506, 7.892, 1.121], [10.395, 9.613, 6.455], [13.713, 10.143, 6.103], [12.039, 1.045, 12.304], [5.835, 0.909, 12.211], [9.728, 10.997, 2.577]], "S": [[12.572, 13.111, 8.104], [3.966, 8.144, 5.685], [12.757, 0.35, 4.689], [12.508, 9.913, 10.647], [13.447, 2.387, 13.304], [12.918, 4.756, 10.05], [9.453, 8.009, 10.724], [4.183, 8.668, 12.929], [10.325, 0.587, 13.719], [2.014, 4.33, 11.638], [1.675, 8.385, 10.494], [11.063, 1.631, 10.385], [8.772, 4.403, 10.523], [4.576, 2.111, 7.234], [4.355, 1.593, 10.664], [1.743, 0.911, 6.629], [13.004, 12.949, 11.85], [9.608, 10.736, 8.255], [1.63, 11.501, 5.036], [5.634, 5.843, 7.864], [2.449, 4.921, 6.393], [12.675, 2.771, 7.237], [4.527, 12.308, 6.492], [7.044, 2.636, 13.05], [11.58, 8.061, 7.641], [5.3, 5.345, 4.094], [5.625, 11.831, 9.705], [0.81, 1.617, 9.978], [13.525, 8.104, 4.926], [6.621, 0.369, 4.783]], "Te": [[2.029, 11.932, 9.381], [7.546, 10.895, 5.109], [5.006, 5.264, 0.672], [8.735, 11.609, 11.466], [11.612, 11.143, 0.622]]}}, "run_times": ["melt and quench on a learned NEP in LAMMPS, and an anneal on PET-MAD-S 1.6, 6 runs (100 atoms): 1,122 to 1,269 s each on 4 vCPUs (AMD EPYC).", "r²SCAN+rVV10 relaxation in VASP, 6 runs (100 atoms): 509 to 2,890 s each on 16 vCPUs (AMD EPYC).", "r²SCAN response to a field in VASP, 3 runs (100 atoms): 1,355 to 2,629 s each on 16 vCPUs (AMD EPYC, Intel Xeon).", "r²SCAN+rVV10 force constants in VASP, 3 runs (100 atoms): 433 to 729 s each on 16 vCPUs (AMD EPYC, Intel Xeon).", "r²SCAN+rVV10 elastic constants in VASP, 6 runs (100 atoms): 596 to 1,744 s each on 16 vCPUs (AMD EPYC, Intel Xeon).", "HSE06 levels in VASP, 4 runs (100 atoms): 111 to 230 s each on 16 vCPUs (AMD EPYC, Intel Xeon).", "r²SCAN optical spectrum in VASP, 4 runs (100 atoms): 518 to 652 s each on 16 vCPUs (AMD EPYC, Intel Xeon).", "r²SCAN response to a field in VASP, with no result: 3,947 s on 16 vCPUs (AMD EPYC)."]}